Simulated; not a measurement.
{"formula": "Sr2TiO4", "space_group": "I4/mmm", "property": "core-level shift in X-ray photoemission", "of": {"line": "O 1s", "reference": "IrO₂, in space group 136"}, "method": {"name": "r²SCAN without spin–orbit coupling, with a core electron taken out of one atom in a supercell of 63 atoms, and the valence electrons relaxed (ΔSCF). Our own script subtracts the reference crystal's result", "program": "VASP 6.6.1, with our DFT code and pydefect 0.10.1 for a charged supercell's images", "known_error": "In our tests on 16 lines of oxides with a gap, 11 shifts were 0.4 to 1.5 eV above the measured ones, by 1.1 on average, and the others, which were Ti's and those of the narrow-gap Bi₂O₂Se, were up to 0.8 below them."}, "notes": ["The hole leaves the supercell charged. The screening part includes a correction of +0.48 eV for its periodic images, with the electrons' permittivity of 4.4 to 4.6 that our DFT code gives in r²SCAN.", "Counted from the valence band's top, as the known error's measurements of such crystals are too, a shift tells as much of that top as of the atom's charge. Counted from the Fermi level, as most spectra are, the line would lie higher by up to that top's real distance from the conduction band. The top is r²SCAN's, whose error differs between kinds of state, so a small shift between two crystals with unlike tops may be the functional's.", "The sites of O are numbered as the structure lists them, and a value without a site is the mean over its atoms.", "A positive shift is a higher binding energy than the reference's. The initial-state part is from the level's depth in the ground state, and the screening part is positive where the hole is screened less well than in the reference. Satellites, vibrations and surfaces are left out.", "The level's depth is from the crystal's own cell, and the screening part from two runs of the supercell with the same settings, with the hole and without. There the hole's atom is a species of its own, and the others may have softer PAW files.", "The reference was calculated at its measured structure.", "The remaining notes are on the crystal's structure and ground state.", "The gap in r²SCAN is typically 20 to 30% too narrow, by our tests."], "caution": "The crystal's structure or ground state is in some doubt; see the notes after the results.", "structure": {"cell": {"a": 3.889, "c": 12.586}, "sites": [["Sr", "4e", 0, 0, 0.3547], ["Ti", "2a", 0, 0, 0], ["O", "4c", 0, 0.5, 0], ["O", "4e", 0, 0, 0.1578]], "relaxed_in": "r²SCAN", "starting_structure": "a measured one from the Crystallography Open Database"}, "values": {"binding_energy_from_the_valence_band_top_eV": 527.58, "binding_energy_shift_eV": -2.42, "initial_state_part_eV": -3.7, "screening_part_eV": 1.29, "binding_energy_from_the_valence_band_top_by_site_eV": {"O1": 527.91, "O2": 527.26}, "binding_energy_shift_by_site_eV": {"O1": -2.09, "O2": -2.74}, "initial_state_part_by_site_eV": {"O1": -3.45, "O2": -3.96}, "screening_part_by_site_eV": {"O1": 1.35, "O2": 1.22}, "counted_from": "the valence band's top", "reference_counted_from": "the Fermi level"}, "ground_state": {"method": "r²SCAN", "program": "our DFT code", "energy_above_hull_meV_per_atom": 0, "magnetic_order": "none"}, "notes_on_the_results": {"notes": ["The remaining notes are on the crystal's structure and ground state.", "Learned potentials relaxed some other structures of this formula and put them higher, and DFT didn't calculate them, so one may still be lower."]}, "run_times": {"this_property": ["Our DFT code, r²SCAN DFPT permittivity and Born charges with their ground state (7 atoms, 243 k-points, 400-point k-mesh for the field's response in a reduced basis): 45 s on 16 vCPUs (AMD EPYC).", "pydefect, image-charge correction: 4 s on 4 vCPUs (AMD EPYC).", "Its runs, timed or not, include those on its reference."]}}